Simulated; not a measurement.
{"material": "amorphous B₅₄Al₂₈Mg₁₃Si₅ oxynitride with 25% N", "family": "silicate glasses and oxynitrides", "design": {"base": "B", "second": "Al", "second_percent": 28, "third": "Si", "third_percent": 5, "fourth": "Mg", "fourth_percent": 13, "nitrogen": 25}, "nominal_atomic_percent": {"Al": 12.19, "B": 23.5, "Mg": 5.66, "N": 14.12, "O": 42.36, "Si": 2.18}, "method": "One cell of this glass, which learned potentials quenched from the melt and DFT then relaxed. One cell's values scatter about the glass's. Springs kept the hot anions from pairing. So fast a quench leaves more disorder than a real glass has, and the composition may really crystallise or unmix. VASP then calculated the cells in r²SCAN+rVV10 at one k-point, without spin. A cell counts as relaxed if no force is over 0.15 eV/Å. A learned potential proposes how the ions follow a strain or a field, and directions in which it slides are pinned. That can leave one cell's modulus a fifth too high. The moduli are Voigt's averages, an upper bound. Neighbours are counted within 1.32 times the cation's usual distance to its three nearest anions, and their means are over the cations. The mean bond length averages each kind of bond's median. The formation energy is from the elements' crystals and molecules, whose runs had their own cutoff and k-meshes, with no correction. The electrons' responses are plain r²SCAN's. The spectrum is of independent electrons on a finer mesh, with the empty bands raised by HSE06's shift. Tauc's line is fitted where α is 30,000 to 200,000 per cm, and no gap is given where it ends well below the cells' lowest transitions. The index is at 633 nm, from ε∞ in a finite field, with that spectrum's dispersion.", "check_against_measurements": {"summary": "Against measurements on dense films and bulk glasses of oxides and oxynitrides, this method's mean error, and its root-mean-square error in a change, were: density 1% low and 5% (45 cases); Young's modulus 18% low and 21% (29 cases); index 1% high and 3% (34 cases); dielectric constant κ 3% low and 37% (76 cases); Tauc gap 13% low and 23% (31 cases, and 1 with no value). Over amorphous materials of all sorts, they were 1% high and 2% for 50 bond lengths, and 1% high and 13% for 53 coordination numbers. No formation energy or thermal conductivity was compared.", "properties": {"density": {"bar": "met", "least_change_taken_as_resolved": "12%"}, "Young's modulus": {"bar": "missed, with an error in a change of 21% (23% among films), against a bar of 11% and 64% for predicting no change", "least_change_taken_as_resolved": "26%"}, "refractive index": {"bar": "missed, with an error in a change of 4.1% among films, against a bar of 3.5% and 19% for predicting no change", "least_change_taken_as_resolved": "7%"}, "dielectric constant κ": {"bar": "missed, with an error in a change of 37% (45% among films), against a bar of 15% and 90% for predicting no change", "least_change_taken_as_resolved": "57%"}, "Tauc gap": {"bar": "missed, with an error in a change of 23%, against a bar of 9% and 39% for predicting no change", "least_change_taken_as_resolved": "26%"}, "mean bond length": {"bar": "missed, with an error in a change of 2.7% among films, against a bar of 2% and 22% for predicting no change", "least_change_taken_as_resolved": "4%"}, "mean coordination number": {"bar": "missed, with an error in a change of 13% (15% among films), against a bar of 10% and 69% for predicting no change", "least_change_taken_as_resolved": "17%"}}}, "atoms_in_the_cell": {"Al": 13, "B": 23, "Mg": 5, "N": 14, "O": 42, "Si": 2}, "density_g_per_cm3": 2.463, "youngs_modulus_gpa": 74.127, "mean_coordination": 3.721, "mean_bond_length_angstrom": 1.673, "formation_energy_ev_per_atom": -2.326, "static_dielectric_constant": 6.699, "refractive_index": 1.658, "tauc_gap_ev": 5.029, "bulk_modulus_gpa": 56.926, "shear_modulus_gpa": 28.889, "electronic_dielectric_constant": 2.698, "hse06_gap_between_levels_at_gamma_ev": 4.316, "failures": [], "structure_from_the_learned_potential": {"cubic_cell_side_angstrom": 10.396, "positions_angstrom": {"Al": [[1.343, 2.375, 7.966], [0.259, 2.406, 4.003], [6.21, 0.432, 2.283], [2.737, 10.001, 6.689], [0.32, 9.599, 8.161], [6.911, 4.651, 7.362], [3.741, 10.001, 3.951], [9.196, 7.262, 8.467], [3.092, 0.092, 1.259], [2.031, 7.036, 7.51], [8.766, 2.165, 8.957], [0.696, 9.541, 3.147], [5.435, 8.46, 0.852]], "B": [[6.547, 6.285, 1.025], [8.775, 5.486, 6.221], [7.395, 2.557, 0.868], [9.083, 6.006, 0.834], [5.037, 6.745, 2.805], [1.003, 5.609, 1.366], [3.024, 4.386, 1.968], [9.69, 3.145, 6.675], [5.3, 7.899, 4.979], [1.82, 7.874, 5.055], [2.925, 3.373, 4.099], [4.325, 9.691, 9.076], [0.309, 5.985, 9.535], [6.507, 3.851, 9.424], [7.635, 0.605, 4.771], [3.229, 1.977, 5.982], [7.553, 9.058, 2.897], [0.326, 9.101, 0.471], [5.498, 8.855, 7.287], [1.528, 0.703, 10.102], [6.035, 5.371, 4.734], [2.731, 2.93, 10.364], [0.319, 0.862, 5.56]], "Mg": [[5.471, 3.759, 2.182], [9.299, 8.24, 5.244], [8.514, 6.074, 3.372], [3.666, 4.946, 9.383], [3.705, 5.248, 6.111]], "N": [[0.19, 2.332, 5.947], [4.382, 9.685, 10.39], [4.337, 9.589, 7.718], [9.327, 6.051, 9.881], [3.549, 3.89, 0.761], [5.287, 6.583, 4.239], [0.069, 0.58, 4.186], [3.299, 3.293, 5.468], [6.926, 4.595, 3.939], [2.459, 1.606, 0.32], [8.561, 3.99, 6.147], [6.822, 9.221, 1.706], [9.281, 8.639, 7.283], [1.537, 9.829, 0.283]], "O": [[1.865, 8.743, 7.821], [10.254, 8.864, 1.733], [8.482, 0.695, 8.142], [5.68, 4.698, 8.787], [7.376, 3.261, 8.522], [1.327, 5.765, 0.03], [5.782, 5.047, 6.07], [8.503, 2.122, 0.282], [3.749, 4.12, 3.181], [2.253, 3.44, 9.117], [0.699, 0.97, 8.954], [0.694, 8.158, 4.326], [9.979, 3.164, 8.069], [7.812, 10.11, 5.772], [0.819, 0.008, 6.503], [9.226, 6.222, 5.233], [7.854, 6.031, 1.449], [8.185, 5.981, 7.399], [6.711, 2.093, 1.942], [1.822, 2.885, 3.484], [8.158, 8.081, 3.594], [3.482, 0.779, 5.306], [4.43, 7.738, 2.165], [6.171, 7.048, 0.017], [10.087, 5.797, 1.797], [5.202, 9.081, 4.359], [1.986, 6.696, 5.748], [2.769, 1.578, 7.253], [7.422, 1.941, 4.942], [9.265, 3.37, 3.547], [0.517, 6.392, 8.235], [2.784, 8.849, 5.227], [5.622, 5.754, 1.938], [5.521, 7.856, 6.34], [6.683, 9.115, 7.958], [10.042, 8.719, 9.671], [2.383, 9.864, 2.813], [7.521, 0.067, 3.515], [1.946, 5.228, 2.229], [6.641, 3.67, 0.363], [3.338, 6.01, 7.878], [4.502, 0.564, 2.54]], "Si": [[7.993, 3.432, 4.545], [8.038, 9.767, 7.362]]}}, "structure_relaxed_by_dft": {"cubic_cell_side_angstrom": 10.352, "positions_angstrom": {"Al": [[1.343, 2.376, 7.94], [0.25, 2.391, 3.957], [6.196, 0.433, 2.266], [2.725, 9.957, 6.658], [0.309, 9.567, 8.113], [6.87, 4.622, 7.333], [3.729, 9.966, 3.934], [9.139, 7.231, 8.447], [3.077, 0.097, 1.258], [2.022, 7.007, 7.491], [8.771, 2.154, 8.924], [0.681, 9.494, 3.123], [5.42, 8.434, 0.815]], "B": [[6.493, 6.24, 0.995], [8.729, 5.465, 6.201], [7.411, 2.564, 0.886], [9.033, 5.974, 0.836], [4.994, 6.722, 2.776], [1.005, 5.598, 1.382], [3.026, 4.371, 1.985], [9.657, 3.144, 6.636], [5.29, 7.869, 4.95], [1.824, 7.823, 5.024], [2.92, 3.363, 4.103], [4.32, 9.676, 9.023], [0.305, 5.936, 9.489], [6.494, 3.834, 9.397], [7.571, 0.588, 4.756], [3.217, 1.967, 5.978], [7.53, 9.008, 2.853], [0.305, 9.054, 0.462], [5.49, 8.807, 7.264], [1.499, 0.705, 10.07], [5.991, 5.35, 4.699], [2.725, 2.932, 10.321], [0.314, 0.852, 5.52]], "Mg": [[5.474, 3.739, 2.203], [9.252, 8.2, 5.206], [8.481, 6.042, 3.353], [3.669, 4.956, 9.376], [3.688, 5.234, 6.116]], "N": [[0.201, 2.331, 5.909], [4.367, 9.674, 10.337], [4.334, 9.555, 7.667], [9.281, 5.997, 9.838], [3.539, 3.869, 0.776], [5.257, 6.567, 4.206], [0.047, 0.567, 4.155], [3.269, 3.286, 5.48], [6.875, 4.562, 3.903], [2.434, 1.61, 0.326], [8.522, 3.972, 6.114], [6.815, 9.186, 1.661], [9.245, 8.593, 7.235], [1.515, 9.788, 0.289]], "O": [[1.86, 8.712, 7.805], [10.186, 8.81, 1.721], [8.452, 0.701, 8.086], [5.64, 4.657, 8.758], [7.356, 3.233, 8.493], [1.326, 5.748, 0.042], [5.744, 5.024, 6.041], [8.519, 2.13, 0.295], [3.757, 4.109, 3.199], [2.265, 3.442, 9.066], [0.661, 0.972, 8.919], [0.696, 8.108, 4.295], [9.962, 3.183, 8.034], [7.721, 10.041, 5.753], [0.826, 10.348, 6.462], [9.174, 6.202, 5.208], [7.801, 6.025, 1.443], [8.13, 5.958, 7.383], [6.71, 2.09, 1.948], [1.83, 2.858, 3.471], [8.12, 8.032, 3.568], [3.476, 0.782, 5.282], [4.402, 7.723, 2.126], [6.113, 7.001, 10.333], [10.038, 5.773, 1.809], [5.192, 9.06, 4.338], [1.99, 6.648, 5.728], [2.759, 1.543, 7.247], [7.364, 1.925, 4.936], [9.208, 3.347, 3.511], [0.509, 6.352, 8.189], [2.788, 8.799, 5.202], [5.565, 5.718, 1.913], [5.529, 7.819, 6.31], [6.662, 9.057, 7.971], [9.977, 8.679, 9.619], [2.368, 9.821, 2.805], [7.494, 0.066, 3.493], [1.956, 5.23, 2.248], [6.649, 3.68, 0.385], [3.346, 6.014, 7.872], [4.487, 0.574, 2.521]], "Si": [[7.941, 3.407, 4.52], [8.0, 9.714, 7.336]]}}, "run_times": ["melt and quench on the learned potential PET-MAD-S 1.6 (with VASP's single points, to correct its pressure), 6 runs (99 to 101 atoms): 3,259 to 6,278 s each on 4 vCPUs (AMD EPYC, Intel Xeon).", "r²SCAN+rVV10 relaxation in VASP, 6 runs (99 to 101 atoms): 287 to 487 s each on 16 vCPUs (AMD EPYC, Intel Xeon).", "r²SCAN response to a field in VASP, 4 runs (99 to 101 atoms): 779 to 945 s each on 16 vCPUs (AMD EPYC).", "r²SCAN+rVV10 force constants in VASP, 4 runs (99 to 101 atoms): 379 to 847 s each on 16 vCPUs (AMD EPYC, Intel Xeon).", "r²SCAN+rVV10 elastic constants in VASP, 6 runs (99 to 101 atoms): 561 to 935 s each on 16 vCPUs (AMD EPYC, Intel Xeon).", "HSE06 levels in VASP, 4 runs (99 to 101 atoms): 73 to 142 s each on 16 vCPUs (AMD EPYC, Intel Xeon).", "r²SCAN optical spectrum in VASP, 4 runs (99 to 101 atoms): 317 to 605 s each on 16 vCPUs (AMD EPYC, Intel Xeon)."]}